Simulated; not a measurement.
{"material": "amorphous SiO₂/largely crystalline HfO₂ with an oxide layer of 75% Sc and 25% Ta", "family": "dipole layers between amorphous silica and largely crystalline hafnia", "design": {"dopant": "Ta", "codopant": "Sc", "share": 75}, "added_cations_1e14_per_cm2": {"Sc": 5.44, "Ta": 1.81}, "method": "Learned potentials made this structure. NEP89 quenched the two films, and PET-MAD relaxed them, and then, with every mass set to 25 u, melted the middle of the stack at 5000 K, held it at 3200 K for 4.5 ps, cooled it to 1400 K in 9 ps and then to 100 K, and relaxed it. r²SCAN at 500 eV (PAW, Γ point, dipole correction) then relaxed it for up to 12 steps, towards 0.12 eV/Å. Atoms tagged 0 stayed where the potentials put them, and those tagged 2 moved as one body. The undoped stacks' and crystalline oxides' values were calculated beforehand in the DFT code, with the same PAW files. A threshold shift is the vacuum step of a blank, which is the same stack with a layer of HfO₂, less this stack's.", "check_against_measurements": "This method missed its check: for six elements, differences between mean shifts were 0.32 V off, where 0.25 was allowed and predicting no change gives 0.44. That supports a large change's direction, and not its size. The other quantities are unchecked. Measured with Sc alone, in other stacks: −0.05 V for a whole film of its oxide, with fixed charge taken out (Adachi et al., ECS Transactions 11(4), 157, 2007).", "limits": "There is no silicon channel, gate metal or fixed charge, and the layer was put at the interface by hand. The potentials have no explicit long-range electrostatics. PET-MAD's energies favour large dipoles more than r²SCAN's do, so it probably exaggerates differences between layers. The slab's free faces can set its gap. The melt's height is fixed by an assumed volume for each oxide, which the added thickness mostly repeats.", "note": "This is one small glass. Its step scatters from glass to glass by 0.6 to 1.2 V, depending on the layer, so only the mean of many is a prediction. A state's shares are as the DFT code divides it among the atoms, and another division would give other shares.", "zero_of_the_shifts": "The blank only adds HfO₂ to HfO₂, which should shift nothing, yet its vacuum step lies 0.26 ± 0.05 V from that of the stack with no layer, for an unknown cause. So the zero of these shifts is unsure by about that much, and those from the blank were mostly more negative than the measured ones. This layer's mean shift is negative from the blank and positive from the stack with no layer, so the calculation doesn't show which way it moves a threshold.", "threshold_shift_of_all_cells_V": {"mean": -0.131, "standard_error": 0.081, "cells": 126, "mean_from_the_stack_with_no_layer": 0.129}, "r2SCAN": {"vacuum_step_hafnia_less_silica_eV": -1.517, "slab_gap_eV": 4.461, "highest_filled_state_shares": {"O": 0.95, "Si": 0.0, "Hf": 0.05, "Sc": 0.0, "Ta": 0.0}, "lowest_empty_state_shares": {"O": 0.34, "Si": 0.0, "Hf": 0.14, "Sc": 0.11, "Ta": 0.4}, "threshold_shift_V": 0.055, "largest_force_left_eV_per_angstrom": 0.102, "dopants": {"Sc": {"effective_coordination_number": 5.08, "oxygen_bond_angstrom": 2.1, "share_of_its_oxygens_on_Si": 0.29, "share_of_its_oxygens_on_Hf": 0.57}, "Ta": {"effective_coordination_number": 4.54, "oxygen_bond_angstrom": 1.922, "share_of_its_oxygens_on_Si": 0.1, "share_of_its_oxygens_on_Hf": 0.6}}, "Si_O_Si_bridges": 43, "oxygens_on_one_Si": 10, "O_O_bonds": 0}, "structure_from_the_learned_potentials": {"cell_angstrom": [10.5, 10.5, 29.0], "elements": "O Si O O O O O O O O O O O Si Si Si O O Si Si O O O O Si Si O Si Si O Si O Si O O O O Si O Si Si O O O Si O O O O O Si O O O O O O O Si O Si O Si O O Si Si Si Si O O O Hf O O Hf Hf O O O O O O O O O O O O Hf O O O Hf O Hf O O O O O O Hf O Hf O O Hf Hf Hf O O Hf O O O Hf Hf O O O O Hf O Hf Hf O Hf O Hf O Hf O O Hf Hf O O O Hf O O O Hf O O O Sc O Ta O Sc O Sc O Sc Sc O O Ta Sc O O O O O", "tags": "0110011100010000110011011111000110010011100000101001011000011110001100111112112222211121222111121121222111221121222211221121212211222112221112121111111111111111111111", "positions_angstrom": [[9.02, 7.674, 6.051], [8.612, 8.257, 12.162], [3.214, 6.986, 10.722], [6.569, 7.898, 8.661], [5.704, 0.952, 7.702], [5.39, 0.29, 11.938], [7.944, 7.069, 13.095], [2.526, 1.744, 9.838], [7.184, 9.766, 6.113], [5.627, 4.313, 5.485], [6.888, 3.154, 7.37], [1.537, 4.341, 9.851], [9.786, 10.264, 6.01], [10.114, 6.482, 6.389], [3.222, 9.884, 6.331], [6.782, 3.162, 5.741], [10.104, 8.528, 12.685], [1.851, 3.034, 12.135], [4.653, 4.762, 6.75], [9.652, 3.538, 6.025], [5.606, 6.098, 10.306], [2.498, 7.732, 14.012], [3.261, 10.345, 7.883], [5.924, 2.725, 9.759], [4.23, 5.746, 11.055], [2.056, 7.722, 9.794], [1.98, 9.391, 9.811], [1.181, 4.122, 13.189], [9.175, 4.836, 8.647], [6.327, 1.685, 5.251], [5.993, 0.391, 6.179], [6.999, 10.064, 9.961], [5.215, 1.359, 13.162], [0.166, 2.249, 5.884], [3.303, 5.57, 6.326], [0.646, 5.314, 12.23], [5.41, 5.811, 7.716], [2.508, 6.942, 6.743], [7.624, 1.612, 11.415], [6.66, 2.926, 11.228], [7.742, 8.787, 9.333], [2.224, 7.022, 8.336], [3.272, 8.268, 6.251], [9.987, 6.098, 7.981], [8.67, 9.215, 6.541], [1.891, 0.118, 5.71], [8.469, 7.98, 10.556], [4.352, 3.371, 7.587], [5.606, 2.792, 12.501], [10.084, 5.055, 5.579], [0.534, 0.724, 6.413], [9.659, 4.698, 10.163], [1.067, 7.062, 6.032], [6.172, 0.781, 14.322], [7.333, 4.318, 11.584], [8.748, 9.251, 8.163], [8.274, 3.358, 5.17], [9.363, 3.619, 7.609], [5.638, 2.512, 8.176], [3.8, 4.189, 10.725], [6.954, 0.13, 11.458], [4.704, 5.762, 12.604], [0.532, 5.392, 10.624], [4.597, 10.316, 5.611], [0.81, 0.624, 8.043], [6.348, 6.304, 8.916], [2.456, 3.241, 10.614], [3.725, 2.435, 15.288], [2.168, 0.381, 8.932], [7.698, 5.417, 8.911], [7.749, 9.622, 12.446], [0.703, 6.98, 10.323], [7.076, 7.588, 18.228], [7.184, 8.904, 20.033], [7.262, 3.562, 20.203], [2.022, 0.709, 23.398], [2.003, 9.912, 19.492], [7.757, 6.348, 16.794], [3.771, 7.108, 23.829], [3.771, 9.915, 23.77], [7.27, 9.917, 23.778], [7.273, 1.858, 23.828], [3.772, 4.666, 23.775], [2.476, 3.391, 18.088], [9.925, 6.242, 19.17], [1.927, 8.444, 18.026], [9.012, 4.712, 21.822], [7.057, 8.98, 16.23], [9.02, 7.434, 22.014], [9.021, 0.712, 23.4], [5.52, 9.96, 21.816], [8.315, 1.046, 19.537], [10.373, 3.555, 14.012], [5.302, 9.863, 19.745], [0.368, 8.854, 20.258], [2.022, 5.96, 23.402], [5.62, 3.485, 18.152], [5.227, 8.608, 18.132], [9.011, 9.961, 21.816], [3.786, 1.659, 13.856], [7.27, 4.668, 23.784], [5.521, 4.712, 21.821], [5.523, 0.71, 23.402], [0.111, 5.081, 16.318], [3.563, 7.187, 18.199], [3.652, 8.65, 20.11], [3.771, 1.856, 23.828], [0.272, 3.296, 22.302], [3.987, 2.027, 18.491], [1.029, 0.968, 16.704], [2.019, 4.708, 21.82], [8.648, 3.931, 18.016], [3.774, 8.546, 22.299], [2.022, 2.181, 22.01], [5.522, 7.433, 22.017], [2.019, 9.956, 21.815], [6.245, 0.332, 16.216], [5.553, 4.885, 19.675], [0.269, 9.916, 23.768], [0.272, 7.108, 23.828], [3.876, 3.43, 20.169], [2.64, 0.607, 17.86], [0.272, 8.545, 22.298], [3.742, 5.933, 19.802], [7.272, 3.301, 22.305], [9.204, 9.81, 19.598], [7.273, 7.11, 23.83], [3.772, 3.297, 22.302], [1.762, 5.888, 18.199], [7.407, 2.316, 18.444], [0.273, 1.857, 23.827], [9.02, 5.962, 23.405], [5.524, 2.184, 22.016], [10.042, 7.65, 15.576], [0.769, 8.52, 14.282], [5.523, 5.961, 23.406], [9.022, 2.185, 22.014], [0.27, 4.666, 23.773], [7.714, 4.336, 14.985], [2.118, 4.589, 19.676], [5.483, 6.106, 17.98], [2.022, 7.43, 22.012], [0.202, 3.815, 20.143], [7.271, 8.55, 22.302], [5.826, 0.811, 18.408], [2.182, 4.809, 14.258], [3.75, 0.705, 20.003], [7.885, 7.5, 15.232], [4.371, 3.929, 15.468], [9.455, 3.805, 15.654], [0.965, 10.2, 15.261], [0.157, 7.254, 17.579], [7.335, 6.054, 19.701], [6.091, 5.016, 16.288], [7.541, 1.685, 16.569], [2.165, 4.636, 16.43], [6.74, 5.371, 13.123], [2.159, 2.486, 15.724], [5.9, 6.339, 14.835], [8.991, 4.81, 19.701], [3.722, 6.262, 14.353], [0.258, 0.237, 18.531], [4.513, 1.514, 16.388], [8.977, 8.449, 18.142], [3.378, 6.32, 16.36], [10.025, 2.232, 16.433]]}, "structure_after_r2SCAN": {"cell_angstrom": [10.5, 10.5, 29.0], "elements": "O Si O O O O O O O O O O O Si Si Si O O Si Si O O O O Si Si O Si Si O Si O Si O O O O Si O Si Si O O O Si O O O O O Si O O O O O O O Si O Si O Si O O Si Si Si Si O O O Hf O O Hf Hf O O O O O O O O O O O O Hf O O O Hf O Hf O O O O O O Hf O Hf O O Hf Hf Hf O O Hf O O O Hf Hf O O O O Hf O Hf Hf O Hf O Hf O Hf O O Hf Hf O O O Hf O O O Hf O O O Sc O Ta O Sc O Sc O Sc Sc O O Ta Sc O O O O O", "tags": "0110011100010000110011011111000110010011100000101001011000011110001100111112112222211121222111121121222111221121222211221121212211222112221112121111111111111111111111", "positions_angstrom": [[9.02, 7.674, 6.051], [8.519, 8.156, 12.16], [3.204, 6.985, 10.716], [6.569, 7.898, 8.661], [5.704, 0.952, 7.702], [5.272, 0.148, 11.851], [7.866, 6.943, 13.072], [2.51, 1.75, 9.827], [7.184, 9.766, 6.113], [5.627, 4.313, 5.485], [6.888, 3.154, 7.37], [1.51, 4.357, 9.846], [9.786, 10.264, 6.01], [10.114, 6.482, 6.389], [3.222, 9.884, 6.331], [6.782, 3.162, 5.741], [9.999, 8.451, 12.7], [1.793, 3.025, 12.107], [4.653, 4.762, 6.75], [9.652, 3.538, 6.025], [5.6, 6.085, 10.308], [2.425, 7.674, 14.068], [3.261, 10.345, 7.883], [5.889, 2.66, 9.763], [4.207, 5.732, 11.031], [2.05, 7.725, 9.788], [1.98, 9.391, 9.798], [1.106, 4.085, 13.174], [9.175, 4.836, 8.647], [6.327, 1.685, 5.251], [5.993, 0.391, 6.179], [7.021, 10.055, 9.941], [5.069, 1.189, 13.095], [0.166, 2.249, 5.884], [3.303, 5.57, 6.326], [0.619, 5.317, 12.236], [5.41, 5.811, 7.716], [2.508, 6.942, 6.743], [7.52, 1.508, 11.51], [6.558, 2.808, 11.258], [7.748, 8.769, 9.329], [2.224, 7.022, 8.336], [3.272, 8.268, 6.251], [9.987, 6.098, 7.981], [8.67, 9.215, 6.541], [1.891, 0.118, 5.71], [8.444, 7.926, 10.545], [4.352, 3.371, 7.587], [5.44, 2.647, 12.466], [10.084, 5.055, 5.579], [0.534, 0.724, 6.413], [9.639, 4.701, 10.172], [1.067, 7.062, 6.032], [6.02, 0.585, 14.249], [7.24, 4.193, 11.605], [8.748, 9.251, 8.163], [8.274, 3.358, 5.17], [9.363, 3.619, 7.609], [5.638, 2.512, 8.176], [3.774, 4.18, 10.687], [6.863, 0.024, 11.46], [4.633, 5.715, 12.591], [0.51, 5.406, 10.627], [4.597, 10.316, 5.611], [0.81, 0.624, 8.043], [6.348, 6.304, 8.916], [2.423, 3.243, 10.598], [3.595, 2.175, 15.236], [2.168, 0.381, 8.932], [7.698, 5.417, 8.911], [7.6, 9.476, 12.445], [0.693, 6.991, 10.322], [6.978, 7.271, 18.209], [7.073, 8.566, 19.983], [7.158, 3.216, 20.141], [1.913, 0.356, 23.336], [1.882, 9.599, 19.417], [7.685, 6.072, 16.751], [3.662, 6.754, 23.768], [3.662, 9.562, 23.709], [7.161, 9.563, 23.717], [7.164, 1.505, 23.767], [3.663, 4.312, 23.714], [2.36, 3.099, 18.026], [9.847, 5.899, 19.132], [1.831, 8.149, 17.963], [8.903, 4.359, 21.76], [6.945, 8.731, 16.208], [8.912, 7.08, 21.953], [8.912, 0.358, 23.339], [5.411, 9.607, 21.755], [8.141, 0.695, 19.459], [10.287, 3.533, 13.985], [5.197, 9.553, 19.68], [0.264, 8.528, 20.19], [1.913, 5.606, 23.341], [5.508, 3.178, 18.086], [5.128, 8.296, 18.089], [8.902, 9.607, 21.755], [3.631, 1.437, 13.784], [7.161, 4.314, 23.722], [5.412, 4.358, 21.76], [5.414, 0.357, 23.34], [0.032, 4.933, 16.336], [3.475, 6.887, 18.202], [3.545, 8.32, 20.047], [3.662, 1.502, 23.767], [0.164, 2.943, 22.241], [3.867, 1.711, 18.441], [0.872, 0.817, 16.709], [1.91, 4.354, 21.758], [8.52, 3.652, 17.943], [3.665, 8.192, 22.238], [1.914, 1.828, 21.949], [5.413, 7.079, 21.955], [1.91, 9.603, 21.754], [6.102, 0.068, 16.13], [5.456, 4.548, 19.627], [0.16, 9.562, 23.706], [0.164, 6.754, 23.767], [3.763, 3.088, 20.111], [2.484, 0.349, 17.82], [0.163, 8.191, 22.237], [3.656, 5.589, 19.775], [7.163, 2.948, 22.244], [9.096, 9.491, 19.545], [7.164, 6.756, 23.769], [3.664, 2.943, 22.24], [1.696, 5.611, 18.179], [7.287, 2.003, 18.366], [0.164, 1.503, 23.766], [8.911, 5.609, 23.344], [5.415, 1.83, 21.955], [9.954, 7.453, 15.545], [0.654, 8.391, 14.294], [5.414, 5.608, 23.345], [8.913, 1.831, 21.953], [0.162, 4.313, 23.712], [7.596, 4.151, 14.924], [2.006, 4.267, 19.618], [5.401, 5.803, 17.964], [1.913, 7.077, 21.951], [0.095, 3.46, 20.078], [7.162, 8.197, 22.241], [5.693, 0.513, 18.336], [2.121, 4.719, 14.257], [3.642, 0.37, 19.945], [7.822, 7.287, 15.228], [4.28, 3.642, 15.44], [9.341, 3.698, 15.636], [0.778, 10.059, 15.284], [0.069, 6.947, 17.536], [7.246, 5.719, 19.669], [5.956, 4.76, 16.235], [7.43, 1.366, 16.502], [2.107, 4.407, 16.378], [6.647, 5.267, 13.114], [2.03, 2.283, 15.659], [5.804, 6.157, 14.838], [8.887, 4.486, 19.653], [3.639, 6.197, 14.345], [0.121, -0.033, 18.503], [4.349, 1.207, 16.321], [8.884, 8.117, 18.106], [3.346, 6.055, 16.343], [9.892, 2.091, 16.334]]}, "run_times": ["melt and quench of 2 cells with the learned potential PET-MAD, 64 runs (166 atoms): 2,144 to 5,477 s each on 4 vCPUs (AMD EPYC, Intel Xeon).", "r²SCAN relaxation, 127 runs (166 atoms): 121 to 1,001 s each on 16 vCPUs (AMD EPYC, Intel Xeon).", "HSE06 single point, 4 runs (166 atoms): 422 to 528 s each on 16 vCPUs (AMD EPYC)."]}